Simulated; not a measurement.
{"material": "amorphous Si₅₄Al₂₈Zr₁₈ oxide", "family": "silicate glasses and oxynitrides", "design": {"base": "Si", "second": "Al", "second_percent": 28, "third": "Zr", "third_percent": 18, "fourth": null, "fourth_percent": 0, "nitrogen": 0}, "nominal_atomic_percent": {"Al": 9.79, "O": 65.03, "Si": 18.88, "Zr": 6.29}, "method": "One cell of this glass, which learned potentials quenched from the melt and DFT then relaxed. One cell's values scatter about the glass's. Springs kept the hot anions from pairing. So fast a quench leaves more disorder than a real glass has, and the composition may really crystallise or unmix. VASP then calculated the cells in r²SCAN+rVV10 at one k-point, without spin. A cell counts as relaxed if no force is over 0.15 eV/Å. A learned potential proposes how the ions follow a strain or a field, and directions in which it slides are pinned. That can leave one cell's modulus a fifth too high. The moduli are Voigt's averages, an upper bound. Neighbours are counted within 1.32 times the cation's usual distance to its three nearest anions, and their means are over the cations. The mean bond length averages each kind of bond's median. The formation energy is from the elements' crystals and molecules, whose runs had their own cutoff and k-meshes, with no correction. The electrons' responses are plain r²SCAN's. The spectrum is of independent electrons on a finer mesh, with the empty bands raised by HSE06's shift. Tauc's line is fitted where α is 30,000 to 200,000 per cm, and no gap is given where it ends well below the cells' lowest transitions. The index is at 633 nm, from ε∞ in a finite field, with that spectrum's dispersion.", "check_against_measurements": {"summary": "Against measurements on dense films and bulk glasses of oxides and oxynitrides, this method's mean error, and its root-mean-square error in a change, were: density 1% low and 5% (45 cases); Young's modulus 18% low and 21% (29 cases); index 1% high and 3% (34 cases); dielectric constant κ 3% low and 37% (76 cases); Tauc gap 13% low and 23% (31 cases, and 1 with no value). Over amorphous materials of all sorts, they were 1% high and 2% for 50 bond lengths, and 1% high and 13% for 53 coordination numbers. No formation energy or thermal conductivity was compared.", "properties": {"density": {"bar": "met", "least_change_taken_as_resolved": "12%"}, "Young's modulus": {"bar": "missed, with an error in a change of 21% (23% among films), against a bar of 11% and 64% for predicting no change", "least_change_taken_as_resolved": "26%"}, "refractive index": {"bar": "missed, with an error in a change of 4.1% among films, against a bar of 3.5% and 19% for predicting no change", "least_change_taken_as_resolved": "7%"}, "dielectric constant κ": {"bar": "missed, with an error in a change of 37% (45% among films), against a bar of 15% and 90% for predicting no change", "least_change_taken_as_resolved": "45%"}, "Tauc gap": {"bar": "missed, with an error in a change of 23%, against a bar of 9% and 39% for predicting no change", "least_change_taken_as_resolved": "26%"}, "mean bond length": {"bar": "missed, with an error in a change of 2.7% among films, against a bar of 2% and 22% for predicting no change", "least_change_taken_as_resolved": "4%"}, "mean coordination number": {"bar": "missed, with an error in a change of 13% (15% among films), against a bar of 10% and 69% for predicting no change", "least_change_taken_as_resolved": "17%"}}}, "atoms_in_the_cell": {"Al": 10, "O": 65, "Si": 19, "Zr": 6}, "density_g_per_cm3": 2.879, "youngs_modulus_gpa": 79.946, "mean_coordination": 4.486, "mean_bond_length_angstrom": 1.795, "formation_energy_ev_per_atom": -3.121, "static_dielectric_constant": 6.778, "refractive_index": 1.618, "tauc_gap_ev": 5.624, "bulk_modulus_gpa": 53.569, "shear_modulus_gpa": 31.946, "electronic_dielectric_constant": 2.575, "hse06_gap_between_levels_at_gamma_ev": 5.73, "failures": [], "structure_from_the_learned_potential": {"cubic_cell_side_angstrom": 11.177, "positions_angstrom": {"Al": [[0.967, 5.188, 6.05], [1.044, 0.915, 1.986], [10.215, 7.505, 10.489], [3.827, 2.934, 1.419], [7.516, 10.534, 1.316], [8.483, 1.236, 9.89], [6.187, 8.841, 7.699], [4.234, 9.709, 6.3], [6.762, 3.703, 9.043], [9.286, 4.959, 1.52]], "O": [[10.904, 6.338, 3.202], [7.982, 9.267, 0.182], [0.884, 9.07, 5.081], [4.071, 8.892, 10.041], [7.28, 4.978, 1.231], [8.651, 10.852, 9.197], [4.224, 7.824, 1.474], [5.498, 2.356, 1.031], [8.508, 10.648, 2.711], [3.245, 1.592, 6.649], [1.94, 4.8, 2.909], [0.923, 0.239, 0.258], [0.819, 3.163, 10.286], [2.02, 7.773, 8.372], [10.662, 1.678, 2.137], [5.114, 10.355, 4.72], [2.197, 3.923, 5.83], [2.977, 10.312, 7.445], [10.725, 4.705, 5.244], [3.322, 3.627, 11.045], [6.675, 3.931, 4.651], [6.78, 2.034, 9.869], [7.732, 11.158, 5.174], [7.259, 7.993, 6.678], [2.823, 5.752, 9.645], [4.438, 6.434, 3.826], [1.518, 1.145, 8.562], [8.919, 8.902, 4.727], [8.833, 6.444, 5.144], [7.892, 4.863, 9.772], [0.938, 5.391, 7.734], [6.155, 11.095, 0.172], [6.695, 9.113, 9.297], [9.168, 8.166, 9.291], [1.385, 11.104, 3.368], [6.879, 3.431, 7.346], [1.885, 6.484, 5.222], [4.154, 1.22, 10.215], [4.448, 8.493, 7.648], [10.266, 11.055, 4.612], [6.673, 7.725, 4.17], [9.076, 6.334, 0.267], [6.101, 9.436, 2.004], [5.279, 4.491, 9.506], [11.031, 4.886, 1.136], [3.15, 3.488, 8.41], [5.856, 1.64, 5.63], [8.894, 4.74, 3.189], [2.218, 9.347, 0.918], [3.513, 8.584, 5.197], [1.875, 9.912, 9.572], [9.408, 2.58, 9.286], [0.144, 6.27, 9.872], [2.462, 1.849, 1.473], [4.577, 3.842, 6.08], [4.518, 3.706, 2.864], [8.631, 0.839, 0.472], [11.039, 8.886, 11.125], [5.828, 10.492, 6.988], [1.635, 6.74, 1.183], [9.243, 3.351, 0.66], [2.356, 8.129, 3.162], [1.117, 0.298, 6.029], [7.966, 2.192, 2.578], [6.376, 6.935, 10.888]], "Si": [[3.069, 9.006, 8.749], [3.251, 3.187, 6.828], [0.634, 10.664, 4.715], [9.213, 1.929, 1.552], [3.706, 4.412, 9.673], [7.901, 7.758, 5.228], [6.208, 0.077, 5.574], [2.122, 0.547, 7.231], [5.608, 1.36, 10.889], [1.137, 9.83, 10.992], [1.492, 6.336, 8.9], [2.608, 7.96, 1.589], [9.832, 5.561, 4.249], [6.13, 3.202, 5.972], [7.5, 5.846, 11.009], [8.844, 10.431, 4.242], [8.258, 9.398, 9.747], [2.063, 8.027, 4.741], [0.831, 5.682, 2.136]], "Zr": [[5.035, 8.421, 3.446], [5.638, 8.767, 0.036], [10.354, 4.04, 10.156], [6.701, 3.658, 2.7], [3.466, 4.899, 4.188], [2.158, 1.698, 10.368]]}}, "structure_relaxed_by_dft": {"cubic_cell_side_angstrom": 11.13, "positions_angstrom": {"Al": [[0.953, 5.128, 6.055], [1.049, 0.909, 1.984], [10.135, 7.499, 10.462], [3.82, 2.936, 1.452], [7.529, 10.486, 1.294], [8.468, 1.241, 9.829], [6.12, 8.748, 7.659], [4.193, 9.652, 6.241], [6.769, 3.711, 9.024], [9.241, 4.935, 1.497]], "O": [[10.852, 6.283, 3.166], [7.957, 9.215, 0.154], [0.861, 9.046, 5.12], [4.022, 8.872, 9.972], [7.243, 4.952, 1.223], [8.598, 10.812, 9.121], [4.174, 7.835, 1.504], [5.481, 2.352, 1.042], [8.519, 10.518, 2.694], [3.282, 1.579, 6.66], [1.952, 4.786, 2.881], [0.913, 0.267, 0.251], [0.853, 3.202, 10.217], [1.968, 7.719, 8.288], [10.633, 1.687, 2.138], [5.081, 10.333, 4.674], [2.204, 3.894, 5.829], [2.949, 10.256, 7.407], [10.69, 4.63, 5.216], [3.332, 3.64, 11.036], [6.696, 3.922, 4.643], [6.781, 2.053, 9.844], [7.694, 11.108, 5.125], [7.203, 7.893, 6.658], [2.809, 5.751, 9.613], [4.421, 6.438, 3.82], [1.512, 1.146, 8.545], [8.933, 8.864, 4.804], [8.808, 6.378, 5.117], [7.895, 4.877, 9.745], [0.896, 5.305, 7.746], [6.151, 11.054, 0.158], [6.642, 9.068, 9.243], [9.118, 8.117, 9.211], [1.393, 11.03, 3.35], [6.891, 3.421, 7.333], [1.867, 6.446, 5.259], [4.155, 1.24, 10.145], [4.389, 8.409, 7.567], [10.229, 11.044, 4.609], [6.71, 7.723, 4.119], [9.018, 6.36, 0.307], [6.092, 9.418, 1.978], [5.289, 4.507, 9.491], [10.978, 4.848, 1.097], [3.166, 3.482, 8.406], [5.836, 1.641, 5.626], [8.858, 4.665, 3.162], [2.178, 9.324, 0.922], [3.466, 8.584, 5.08], [1.803, 9.839, 9.51], [9.387, 2.581, 9.215], [0.116, 6.268, 9.845], [2.468, 1.839, 1.478], [4.589, 3.845, 6.078], [4.51, 3.685, 2.9], [8.63, 0.811, 0.455], [10.934, 8.885, 11.107], [5.798, 10.404, 6.94], [1.638, 6.681, 1.092], [9.196, 3.326, 0.634], [2.136, 7.986, 3.127], [1.142, 0.354, 5.987], [7.926, 2.131, 2.564], [6.315, 6.924, 10.865]], "Si": [[3.01, 8.956, 8.684], [3.272, 3.177, 6.825], [0.637, 10.633, 4.711], [9.185, 1.919, 1.538], [3.713, 4.422, 9.662], [7.899, 7.703, 5.224], [6.18, 0.079, 5.549], [2.121, 0.558, 7.216], [5.6, 1.372, 10.841], [1.095, 9.807, 10.946], [1.459, 6.3, 8.874], [2.552, 7.923, 1.583], [9.799, 5.488, 4.218], [6.138, 3.201, 5.96], [7.457, 5.852, 10.977], [8.832, 10.368, 4.238], [8.213, 9.355, 9.668], [2.0, 7.978, 4.72], [0.835, 5.65, 2.086]], "Zr": [[5.055, 8.409, 3.427], [5.593, 8.768, 0.025], [10.325, 4.053, 10.077], [6.681, 3.621, 2.691], [3.451, 4.897, 4.198], [2.165, 1.725, 10.344]]}}, "run_times": ["melt and quench on the learned potential PET-MAD-S 1.6 (with VASP's single points, to correct its pressure), 6 runs (100 to 103 atoms): 2,897 to 7,763 s each on 4 vCPUs (AMD EPYC, Intel Xeon).", "r²SCAN+rVV10 relaxation in VASP, 6 runs (100 to 103 atoms): 280 to 912 s each on 16 vCPUs (AMD EPYC, Intel Xeon).", "r²SCAN response to a field in VASP, 4 runs (100 to 103 atoms): 1,204 to 1,927 s each on 16 vCPUs (AMD EPYC).", "r²SCAN response to a field in VASP (again, by damped steps, as the Born charges had missed their sum rule), 2 runs (100 atoms): 2,067 to 3,149 s each on 16 vCPUs (AMD EPYC).", "r²SCAN+rVV10 force constants in VASP, 4 runs (100 to 103 atoms): 554 to 741 s each on 16 vCPUs (AMD EPYC, Intel Xeon).", "r²SCAN+rVV10 elastic constants in VASP, 6 runs (100 to 103 atoms): 725 to 1,256 s each on 16 vCPUs (AMD EPYC, Intel Xeon).", "HSE06 levels in VASP, 4 runs (100 to 103 atoms): 228 to 350 s each on 16 vCPUs (AMD EPYC).", "r²SCAN optical spectrum in VASP, 4 runs (100 to 103 atoms): 592 to 1,008 s each on 16 vCPUs (AMD EPYC)."]}